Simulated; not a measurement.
{"formula": "Sr2Zn3Sn5", "space_group": "Ibam", "property": "orbital make-up of the electronic states", "method": {"name": "r²SCAN, with Löwdin's projections of the states", "program": "our DFT code", "known_error": "In our tests on 61 crystals, our DFT code and VASP agreed within 0.05 eV on a centre and 1 point on a share nine times in ten, but another choice of orbitals often changes a share by 10 to 60% of itself, and typically moves a centre by 0.1 eV, or by 0.3 for an early metal's d and 0.7 for a metal's p."}, "notes": ["Our DFT code projects the states on free atoms' orbitals, made orthogonal by Löwdin's method, and our own script averages over energy, so counts and shares are approximate.", "A shell's centre is the mean energy of the middle 80% of its filled states, over all its element's atoms, and its marks are the means around their 10% and 90% points. Its count includes its share of the bonds, so a formally empty shell has one too.", "In our tests against measurement (in arXiv:1505.05245 and arXiv:2007.11150), r²SCAN put the d states of Zn and Cd 1.6 to 3.2 eV too high.", "Energies are from the Fermi level, and states are counted down to −17 eV. A shell may have gaps between its marks, so its centre is a mean and needn't be a level. Weight in a distant band can pull a mark far out, and the centre too.", "Densities of states are of both spins, and are converged to about 5%, except beside narrow peaks and in dips. Those at the Fermi level are averaged over about 0.1 eV, so beside a steep edge they take in its tail.", "The rest of the states lies in shells that aren't named, such as most elements' outer s, or in no orbital, as between the atoms. Most metals' empty p shells aren't projected on, so their neighbours' counts and shares take in part of that weight.", "The empty d shell of Sr is projected on for the shares, and not for the counts.", "The d shell of Sr is wide enough to take in part of the neighbours' states, so its weight at the Fermi level can be too high.", "These states are calculated without spin–orbit coupling, which would split Sn 5p.", "The remaining notes are on the crystal's structure and ground state.", "r²SCAN puts grey tin, the reference for Sn, about 0.1 eV per atom too far below white tin, the metal (against the real difference in Mehl et al., arXiv:2010.07168). So a metal's formation energy can be about 0.1 eV too high for each Sn atom, as our fit to measured intermetallics also finds, with a wide scatter. That changes its energy above the hull only where elemental Sn is a competing phase."], "structure": {"cell": {"a": 11.007, "b": 13.884, "c": 6.841}, "sites": [["Sr", "8j", 0.2423, 0.1258, 0], ["Zn", "4a", 0, 0, 0.25], ["Zn", "8j", 0.1293, 0.3769, 0], ["Sn", "4b", 0.5, 0, 0.25], ["Sn", "8g", 0, 0.258, 0.25], ["Sn", "8j", 0.1332, 0.8871, 0]], "relaxed_in": "r²SCAN", "starting_structure": "a calculated one from the Alexandria database"}, "values": {"filled_shells": {"Zn 3d": {"electrons_per_atom": 10.0, "centre_eV": -7.84, "lower_mark_eV": -8.1, "upper_mark_eV": -7.5}, "Sn 5s": {"electrons_per_atom": 1.7, "centre_eV": -7.46, "lower_mark_eV": -10.1, "upper_mark_eV": -2.6}, "Sn 5p": {"electrons_per_atom": 3.3, "centre_eV": -3.02, "lower_mark_eV": -7.1, "upper_mark_eV": -0.8}}, "states_at_the_fermi_level_per_eV_per_atom": 0.27, "mean_states_per_eV_per_atom_in_ranges_from_the_fermi_level": {"−1.5 to 0 eV": 0.35, "−0.3 to 0 eV": 0.28, "0 to 0.3 eV": 0.29, "0 to 1.5 eV": 0.42}, "shares_at_the_fermi_level_percent": {"Sn 5p": 58, "Sr 4d": 13, "Sn 5s": 12, "Zn 3d": 1, "the rest": 17}, "states_at_the_fermi_level_per_eV_per_atom_of_its_element": {"Sr 4d": 0.17, "Zn 3d": 0.008, "Sn 5s": 0.064, "Sn 5p": 0.31}}, "ground_state": {"method": "r²SCAN", "program": "our DFT code", "energy_above_hull_meV_per_atom": 57, "magnetic_order": "none"}, "notes_on_the_results": {"notes": ["Within 1.5 eV of the Fermi level the density of states, per eV and atom and averaged over about 0.1 eV, is highest (0.59) at +1.20 eV. Within 1.5 eV of the Fermi level it is lowest (0.26) at −0.05 eV."]}, "run_times": {"this_property": ["Our DFT code, r²SCAN single point with density of states, 2 runs (20 atoms, 6×6×6 k-mesh, 12×12×12 k-mesh for the density of states): 1.8 to 6.4 min each on 16 vCPUs.", "Of these, the runs added for the analysis of the shells (methods run: r²SCAN) used 1.7 vCPU-hours.", "Of these, the runs added for the analysis of the Fermi level (methods run: r²SCAN) used 28 vCPU-minutes.", "A calculation may also rest on runs that weren't added for it."]}}